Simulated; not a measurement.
{"formula": "La2InGaO6", "space_group": "P2_1/c", "property": "infrared spectrum", "method": {"name": "r²SCAN, from the harmonic vibrations at Γ and the Born charges", "program": "dft", "known_error": "In our tests of r²SCAN on 200 measured infrared and Raman lines of 41 crystals, half of the frequencies were within 1.6% and nine in ten within 7%, soft ones worst, but no intensity was compared with a measurement."}, "notes": ["By symmetry, the optical modes are 12Ag + 12Bg, seen in Raman spectra alone; and 17Au + 16Bu, seen in infrared spectra alone.", "Only a few kinds of bond are examined in naming a mode's motion, so it may also stretch others.", "The lines are at their harmonic, transverse frequencies. Stability away from Γ wasn't calculated. Intensities are areas, averaged over directions and for a mole of the formula as it's written. A relative one has the largest as 100, and is null where symmetry forbids the line. Brackets give the direction of the field that is absorbed. Only the main shares of the kinetic energy are given.", "The remaining notes are on the crystal's structure and ground state.", "The gap in r²SCAN is typically 20 to 30% too narrow, by our tests."], "structure": {"cell": {"a": 5.632, "b": 5.736, "c": 9.779, "beta": 124.8}, "sites": [["La", "4e", 0.2616, 0.0436, 0.7503], ["In", "2a", 0, 0, 0], ["Ga", "2d", 0.5, 0, 0.5], ["O", "4e", 0.1682, 0.0275, 0.2604], ["O", "4e", 0.2652, 0.6973, 0.048], ["O", "4e", 0.3551, 0.216, 0.051]], "relaxed_in": "r²SCAN", "starting_structure": "a calculated one from the Alexandria database"}, "values": {"infrared_active_lines": 33, "strongest_line_cm-1": 340, "its_intensity_km_per_mol": 1344, "total_intensity_km_per_mol": 8583, "highest_polar_longitudinal_frequency_cm-1": 621, "lines": [{"frequency_cm-1": 85, "symmetry": "Au (∥ b)", "relative_intensity": 0, "raman_active": false, "kinetic_energy": "La 83%"}, {"frequency_cm-1": 94, "symmetry": "Ag", "relative_intensity": null, "raman_active": true, "kinetic_energy": "La 94%"}, {"frequency_cm-1": 105, "symmetry": "Bg", "relative_intensity": null, "raman_active": true, "kinetic_energy": "La 97%"}, {"frequency_cm-1": 107, "symmetry": "Bu (⊥ b)", "relative_intensity": 0, "raman_active": false, "kinetic_energy": "La 64%, In 30%"}, {"frequency_cm-1": 107, "symmetry": "Au (∥ b)", "relative_intensity": 2, "raman_active": false, "kinetic_energy": "La 68%, In 23%"}, {"frequency_cm-1": 129, "symmetry": "Ag", "relative_intensity": null, "raman_active": true, "kinetic_energy": "La 81%, O 19%"}, {"frequency_cm-1": 132, "symmetry": "Ag", "relative_intensity": null, "raman_active": true, "kinetic_energy": "La 83%, O 17%"}, {"frequency_cm-1": 138, "symmetry": "Au (∥ b)", "relative_intensity": 4, "raman_active": false, "kinetic_energy": "In 36%, Ga 26%, La 20%"}, {"frequency_cm-1": 139, "symmetry": "Bu (⊥ b)", "relative_intensity": 2, "raman_active": false, "kinetic_energy": "Ga 38%, In 33%, O 18%"}, {"frequency_cm-1": 145, "symmetry": "Bu (⊥ b)", "relative_intensity": 35, "raman_active": false, "kinetic_energy": "La 44%, O 27%, In 19%"}, {"frequency_cm-1": 147, "symmetry": "Bg", "relative_intensity": null, "raman_active": true, "kinetic_energy": "La 98%"}, {"frequency_cm-1": 151, "symmetry": "Bu (⊥ b)", "relative_intensity": 31, "raman_active": false, "kinetic_energy": "La 45%, In 24%, O 19%"}, {"frequency_cm-1": 153, "symmetry": "Au (∥ b)", "relative_intensity": 12, "raman_active": false, "kinetic_energy": "In 41%, La 31%, Ga 19%"}, {"frequency_cm-1": 155, "symmetry": "Bg", "relative_intensity": null, "raman_active": true, "kinetic_energy": "La 76%, O 24%"}, {"frequency_cm-1": 160, "symmetry": "Au (∥ b)", "relative_intensity": 9, "raman_active": false, "kinetic_energy": "In 48%, Ga 28%"}, {"frequency_cm-1": 171, "symmetry": "Bg", "relative_intensity": null, "raman_active": true, "kinetic_energy": "O 85%"}, {"frequency_cm-1": 194, "symmetry": "Ag", "relative_intensity": null, "raman_active": true, "kinetic_energy": "O 65%, La 35%"}, {"frequency_cm-1": 208, "symmetry": "Au (∥ b)", "relative_intensity": 13, "raman_active": false, "kinetic_energy": "Ga 49%, O 29%, In 20%"}, {"frequency_cm-1": 209, "symmetry": "Bg", "relative_intensity": null, "raman_active": true, "kinetic_energy": "O 99%"}, {"frequency_cm-1": 220, "symmetry": "Bu (⊥ b)", "relative_intensity": 23, "raman_active": false, "kinetic_energy": "In 38%, Ga 37%, O 22%"}, {"frequency_cm-1": 224, "symmetry": "Au (∥ b)", "relative_intensity": 0, "raman_active": false, "kinetic_energy": "O 70%, In 18%"}, {"frequency_cm-1": 226, "symmetry": "Bu (⊥ b)", "relative_intensity": 51, "raman_active": false, "kinetic_energy": "O 44%, In 40%"}, {"frequency_cm-1": 231, "symmetry": "Bu (⊥ b)", "relative_intensity": 19, "raman_active": false, "kinetic_energy": "O 44%, In 33%"}, {"frequency_cm-1": 237, "symmetry": "Au (∥ b)", "relative_intensity": 44, "raman_active": false, "kinetic_energy": "In 45%, O 41%"}, {"frequency_cm-1": 251, "symmetry": "Ag", "relative_intensity": null, "raman_active": true, "kinetic_energy": "O 97%"}, {"frequency_cm-1": 258, "symmetry": "Au (∥ b)", "relative_intensity": 0, "raman_active": false, "kinetic_energy": "O 57%, Ga 27%"}, {"frequency_cm-1": 263, "symmetry": "Bu (⊥ b)", "relative_intensity": 31, "raman_active": false, "kinetic_energy": "Ga 57%, O 31%"}, {"frequency_cm-1": 269, "symmetry": "Au (∥ b)", "relative_intensity": 52, "raman_active": false, "kinetic_energy": "Ga 46%, O 32%"}, {"frequency_cm-1": 273, "symmetry": "Bu (⊥ b)", "relative_intensity": 17, "raman_active": false, "kinetic_energy": "Ga 58%, O 28%"}, {"frequency_cm-1": 282, "symmetry": "Au (∥ b)", "relative_intensity": 37, "raman_active": false, "kinetic_energy": "O 50%, Ga 36%"}, {"frequency_cm-1": 297, "symmetry": "Ag", "relative_intensity": null, "raman_active": true, "kinetic_energy": "O 98%"}, {"frequency_cm-1": 306, "symmetry": "Bg", "relative_intensity": null, "raman_active": true, "kinetic_energy": "O 92%"}, {"frequency_cm-1": 316, "symmetry": "Bu (⊥ b)", "relative_intensity": 33, "raman_active": false, "kinetic_energy": "O 77%"}, {"frequency_cm-1": 322, "symmetry": "Bu (⊥ b)", "relative_intensity": 51, "raman_active": false, "kinetic_energy": "O 78%, Ga 17%"}, {"frequency_cm-1": 331, "symmetry": "Au (∥ b)", "relative_intensity": 1, "raman_active": false, "kinetic_energy": "O 90%"}, {"frequency_cm-1": 333, "symmetry": "Bg", "relative_intensity": null, "raman_active": true, "kinetic_energy": "O 98%"}, {"frequency_cm-1": 334, "symmetry": "Ag", "relative_intensity": null, "raman_active": true, "kinetic_energy": "O 99%"}, {"frequency_cm-1": 340, "symmetry": "Bu (⊥ b)", "relative_intensity": 100, "raman_active": false, "kinetic_energy": "O 88%"}, {"frequency_cm-1": 383, "symmetry": "Au (∥ b)", "relative_intensity": 8, "raman_active": false, "kinetic_energy": "O 88%"}, {"frequency_cm-1": 388, "symmetry": "Ag", "relative_intensity": null, "raman_active": true, "kinetic_energy": "O 100%", "motion": "stretches Ga–O"}, {"frequency_cm-1": 390, "symmetry": "Bg", "relative_intensity": null, "raman_active": true, "kinetic_energy": "O 100%", "motion": "stretches Ga–O"}, {"frequency_cm-1": 392, "symmetry": "Ag", "relative_intensity": null, "raman_active": true, "kinetic_energy": "O 100%", "motion": "stretches Ga–O"}, {"frequency_cm-1": 408, "symmetry": "Bg", "relative_intensity": null, "raman_active": true, "kinetic_energy": "O 100%"}, {"frequency_cm-1": 418, "symmetry": "Ag", "relative_intensity": null, "raman_active": true, "kinetic_energy": "O 100%"}, {"frequency_cm-1": 428, "symmetry": "Ag", "relative_intensity": null, "raman_active": true, "kinetic_energy": "O 100%"}, {"frequency_cm-1": 441, "symmetry": "Bu (⊥ b)", "relative_intensity": 0, "raman_active": false, "kinetic_energy": "O 97%"}, {"frequency_cm-1": 490, "symmetry": "Au (∥ b)", "relative_intensity": 8, "raman_active": false, "kinetic_energy": "O 90%"}, {"frequency_cm-1": 490, "symmetry": "Bg", "relative_intensity": null, "raman_active": true, "kinetic_energy": "O 100%"}, {"frequency_cm-1": 522, "symmetry": "Au (∥ b)", "relative_intensity": 4, "raman_active": false, "kinetic_energy": "O 95%", "motion": "stretches Ga–O"}, {"frequency_cm-1": 526, "symmetry": "Bu (⊥ b)", "relative_intensity": 1, "raman_active": false, "kinetic_energy": "O 96%", "motion": "stretches Ga–O"}, {"frequency_cm-1": 532, "symmetry": "Au (∥ b)", "relative_intensity": 15, "raman_active": false, "kinetic_energy": "O 96%", "motion": "stretches Ga–O"}, {"frequency_cm-1": 540, "symmetry": "Bu (⊥ b)", "relative_intensity": 18, "raman_active": false, "kinetic_energy": "O 97%", "motion": "stretches Ga–O"}, {"frequency_cm-1": 547, "symmetry": "Au (∥ b)", "relative_intensity": 2, "raman_active": false, "kinetic_energy": "O 96%", "motion": "stretches Ga–O"}, {"frequency_cm-1": 563, "symmetry": "Bu (⊥ b)", "relative_intensity": 12, "raman_active": false, "kinetic_energy": "O 97%", "motion": "stretches Ga–O"}, {"frequency_cm-1": 586, "symmetry": "Bg", "relative_intensity": null, "raman_active": true, "kinetic_energy": "O 97%", "motion": "stretches Ga–O"}, {"frequency_cm-1": 635, "symmetry": "Bg", "relative_intensity": null, "raman_active": true, "kinetic_energy": "O 100%", "motion": "stretches Ga–O"}, {"frequency_cm-1": 651, "symmetry": "Ag", "relative_intensity": null, "raman_active": true, "kinetic_energy": "O 100%", "motion": "stretches Ga–O"}]}, "ground_state": {"method": "r²SCAN", "program": "dft", "energy_above_hull_meV_per_atom": 24, "magnetic_order": "none"}, "notes_on_the_results": {"notes": ["The Born charges, as means over directions and each element's atoms, are 4.20 for La, 3.31 for In, 3.44 for Ga and −2.52 for O."]}, "run_times": {"this_property": ["r²SCAN DFPT Γ-point phonons, permittivity and Born charges with their ground state (20 atoms, 36 k-points, further k-points of its own for the field's response): 54 s on 16 vCPUs (AMD EPYC)."]}}